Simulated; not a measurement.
{"series": "GaN with n In on cation sites, in a cell of 48 formula units, as a film at -1% strain", "what_changes": "the number n", "about": "These values are gathered from the members' own records, and the series may have further members that aren't given here. A pair of members is compared in the methods that have both. The methods disagree on it if two put it in opposite orders, each by more than any stated margin, and it's otherwise too close to tell if one is within that margin. Signs are counted likewise. A percentage is null where the mean size is within the margin. Agreement between methods doesn't show that they're right.", "quantities": [{"quantity": "the wurtzite phase's gap, in eV", "methods_and_checks": ["DFT, from structures that the learned potential PET-MAD proposed. Each semilocal functional has its own relaxations, and any other method is a single point on those of r²SCAN+rVV10. A film is a bulk cell, strained from its own composition's stress-free wurtzite phase. The gap counts a defect's level. The nearest checks against measurements follow. The HSE06 gap, against AlScN, AlBN, AlYN and ZnMgO films: 12% off on 13 values (mark 10%); the changes are 39% off; 7 of 8 go the right way. This missed our marks."], "members": [{"member": "n = 0 (Ga48N48)", "r²SCAN+rVV10": 2.41, "r²SCAN": 2.41, "PBEsol": 1.93, "LDA": 2.16, "HSE06": 3.32, "G₀W₀@r²SCAN": 3.67}, {"member": "n = 4 (Ga44In4N48)", "r²SCAN+rVV10": 2.09, "r²SCAN": 2.08, "PBEsol": 1.63, "LDA": 1.84, "HSE06": 2.97}, {"member": "n = 8 (Ga40In8N48)", "r²SCAN+rVV10": 1.8, "r²SCAN": 1.8, "PBEsol": 1.37, "LDA": 1.56, "HSE06": 2.66}, {"member": "n = 16 (Ga32In16N48)", "r²SCAN+rVV10": 1.31, "r²SCAN": 1.32, "PBEsol": 0.92, "LDA": 1.09, "HSE06": 2.14}], "agreement": {"margin": 0.03, "all methods": {"on_each_member's_sign": {"agree": 4, "disagree": 0}, "on_each_pair's_order": {"agree": 6, "disagree": 0}}, "r²SCAN against r²SCAN+rVV10": {"on_each_member's_sign": {"agree": 4, "disagree": 0}, "on_each_pair's_order": {"agree": 6, "disagree": 0}, "mean_difference": 0.0, "mean_absolute_difference_as_percent_of_the_mean_size": 0.3, "mean_absolute_difference_in_changes_between_members_as_percent_of_their_mean_size": 1.7}, "PBEsol against r²SCAN+rVV10": {"on_each_member's_sign": {"agree": 4, "disagree": 0}, "on_each_pair's_order": {"agree": 6, "disagree": 0}, "mean_difference": -0.44, "mean_absolute_difference_as_percent_of_the_mean_size": 23.1, "mean_absolute_difference_in_changes_between_members_as_percent_of_their_mean_size": 8.4}, "LDA against r²SCAN+rVV10": {"on_each_member's_sign": {"agree": 4, "disagree": 0}, "on_each_pair's_order": {"agree": 6, "disagree": 0}, "mean_difference": -0.24, "mean_absolute_difference_as_percent_of_the_mean_size": 12.6, "mean_absolute_difference_in_changes_between_members_as_percent_of_their_mean_size": 2.8}, "HSE06 against r²SCAN+rVV10": {"on_each_member's_sign": {"agree": 4, "disagree": 0}, "on_each_pair's_order": {"agree": 6, "disagree": 0}, "mean_difference": 0.87, "mean_absolute_difference_as_percent_of_the_mean_size": 45.7, "mean_absolute_difference_in_changes_between_members_as_percent_of_their_mean_size": 7.2}}}, {"quantity": "the barrier to uniform reversal by the layered hexagonal structure, in meV per formula unit", "methods_and_checks": ["DFT, from structures that the learned potential PET-MAD proposed. Each semilocal functional has its own relaxations, and any other method is a single point on those of r²SCAN+rVV10. A film is a bulk cell, strained from its own composition's stress-free wurtzite phase. A barrier is its top over the starting state, so it leaves out the larger climb from any lower structure on the way. Barriers have no measured values. The nearest checks against measurements follow, for r²SCAN+rVV10. The steepest slope of a uniform reversal's energy against its polarisation, in stress-free cells, against alloy films' coercive fields: 4.0 times as large on 9 values (mark 50%). This missed our marks. In clamped AlScN it's 6 times. Films switch by nuclei and moving walls. That slope's relative changes, against those of coercive fields: the changes are 39% off; 12 of 14 go the right way. This met our marks."], "members": [{"member": "n = 0 (Ga48N48)", "r²SCAN+rVV10": 642.7, "r²SCAN": 628.0, "PBEsol": 612.7, "LDA": 645.7, "HSE06": 636.0, "RPA@r²SCAN": 656.4}, {"member": "n = 4 (Ga44In4N48)", "r²SCAN+rVV10": 620.3, "r²SCAN": 604.2, "PBEsol": 590.0, "LDA": 622.3, "HSE06": 613.9}, {"member": "n = 8 (Ga40In8N48)", "r²SCAN+rVV10": 601.8, "r²SCAN": 585.9, "PBEsol": 572.4, "LDA": 603.9, "HSE06": 596.6}, {"member": "n = 16 (Ga32In16N48)", "r²SCAN+rVV10": 568.7, "r²SCAN": 552.0, "PBEsol": 542.2, "LDA": 573.0, "HSE06": 563.3}], "agreement": {"margin": 2.0, "all methods": {"on_each_member's_sign": {"agree": 4, "disagree": 0}, "on_each_pair's_order": {"agree": 6, "disagree": 0}}, "r²SCAN against r²SCAN+rVV10": {"on_each_member's_sign": {"agree": 4, "disagree": 0}, "on_each_pair's_order": {"agree": 6, "disagree": 0}, "mean_difference": -15.8, "mean_absolute_difference_as_percent_of_the_mean_size": 2.6, "mean_absolute_difference_in_changes_between_members_as_percent_of_their_mean_size": 2.6}, "PBEsol against r²SCAN+rVV10": {"on_each_member's_sign": {"agree": 4, "disagree": 0}, "on_each_pair's_order": {"agree": 6, "disagree": 0}, "mean_difference": -29.0, "mean_absolute_difference_as_percent_of_the_mean_size": 4.8, "mean_absolute_difference_in_changes_between_members_as_percent_of_their_mean_size": 5.0}, "LDA against r²SCAN+rVV10": {"on_each_member's_sign": {"agree": 4, "disagree": 0}, "on_each_pair's_order": {"agree": 6, "disagree": 0}, "mean_difference": 2.85, "mean_absolute_difference_as_percent_of_the_mean_size": 0.5, "mean_absolute_difference_in_changes_between_members_as_percent_of_their_mean_size": 3.2}, "HSE06 against r²SCAN+rVV10": {"on_each_member's_sign": {"agree": 4, "disagree": 0}, "on_each_pair's_order": {"agree": 6, "disagree": 0}, "mean_difference": -5.93, "mean_absolute_difference_as_percent_of_the_mean_size": 1.0, "mean_absolute_difference_in_changes_between_members_as_percent_of_their_mean_size": 2.3}}}, {"quantity": "the barrier on the lowest free path found, in meV per formula unit", "methods_and_checks": ["DFT, from structures that the learned potential PET-MAD proposed. Each semilocal functional has its own relaxations, and any other method is a single point on those of r²SCAN+rVV10. A film is a bulk cell, strained from its own composition's stress-free wurtzite phase. A barrier is its top over the starting state, so it leaves out the larger climb from any lower structure on the way. On a free path the rows of atoms needn't reverse in step, so its barrier depends on the cell's size. The main method is r²SCAN+rVV10. The other methods have only the saddle that is highest in the main one. Barriers have no measured values. The nearest checks against measurements follow, for r²SCAN+rVV10. The steepest slope of a uniform reversal's energy against its polarisation, in stress-free cells, against alloy films' coercive fields: 4.0 times as large on 9 values (mark 50%). This missed our marks. In clamped AlScN it's 6 times. Films switch by nuclei and moving walls. That slope's relative changes, against those of coercive fields: the changes are 39% off; 12 of 14 go the right way. This met our marks."], "members": [{"member": "n = 0 (Ga48N48)", "r²SCAN+rVV10": 134.7, "r²SCAN": 127.6, "PBEsol": 126.5, "LDA": 135.4, "HSE06": 125.4}, {"member": "n = 4 (Ga44In4N48)", "r²SCAN+rVV10": 124.9, "r²SCAN": 117.6, "PBEsol": 117.0, "LDA": 125.6, "HSE06": 114.9}, {"member": "n = 8 (Ga40In8N48)", "r²SCAN+rVV10": 123.6, "r²SCAN": 116.7, "PBEsol": 115.3, "LDA": 123.8, "HSE06": 114.6}, {"member": "n = 16 (Ga32In16N48)", "r²SCAN+rVV10": 117.2, "r²SCAN": 107.8, "PBEsol": 108.6, "LDA": 117.7, "HSE06": 104.2}], "agreement": {"margin": 2.0, "all methods": {"on_each_member's_sign": {"agree": 4, "disagree": 0}, "on_each_pair's_order": {"agree": 5, "disagree": 0, "too_close_to_tell": 1}}, "r²SCAN against r²SCAN+rVV10": {"on_each_member's_sign": {"agree": 4, "disagree": 0}, "on_each_pair's_order": {"agree": 5, "disagree": 0, "too_close_to_tell": 1}, "mean_difference": -7.68, "mean_absolute_difference_as_percent_of_the_mean_size": 6.1, "mean_absolute_difference_in_changes_between_members_as_percent_of_their_mean_size": 14.3}, "PBEsol against r²SCAN+rVV10": {"on_each_member's_sign": {"agree": 4, "disagree": 0}, "on_each_pair's_order": {"agree": 5, "disagree": 0, "too_close_to_tell": 1}, "mean_difference": -8.25, "mean_absolute_difference_as_percent_of_the_mean_size": 6.6, "mean_absolute_difference_in_changes_between_members_as_percent_of_their_mean_size": 4.1}, "LDA against r²SCAN+rVV10": {"on_each_member's_sign": {"agree": 4, "disagree": 0}, "on_each_pair's_order": {"agree": 5, "disagree": 0, "too_close_to_tell": 1}, "mean_difference": 0.525, "mean_absolute_difference_as_percent_of_the_mean_size": 0.4, "mean_absolute_difference_in_changes_between_members_as_percent_of_their_mean_size": 3.2}, "HSE06 against r²SCAN+rVV10": {"on_each_member's_sign": {"agree": 4, "disagree": 0}, "on_each_pair's_order": {"agree": 5, "disagree": 0, "too_close_to_tell": 1}, "mean_difference": -10.3, "mean_absolute_difference_as_percent_of_the_mean_size": 8.3, "mean_absolute_difference_in_changes_between_members_as_percent_of_their_mean_size": 23.6}}}, {"quantity": "the polarisation that reverses by the layered hexagonal structure, in μC/cm²", "methods_and_checks": ["DFT, from structures that the learned potential PET-MAD proposed. Each semilocal functional has its own relaxations, and any other method is a single point on those of r²SCAN+rVV10. A film is a bulk cell, strained from its own composition's stress-free wurtzite phase. The nearest checks against measurements follow, for r²SCAN+rVV10. The polarisation, against the remanent one of AlScN, AlBN, AlYN, AlGdN, GaScN and ZnMgO films: 7% off on 15 values (mark 10%); the changes are 37% off; 6 of 6 go the right way. This met our marks."], "members": [{"member": "n = 0 (Ga48N48)", "r²SCAN+rVV10": 138.2, "r²SCAN": 137.6, "PBEsol": 137.6, "LDA": 140.8}, {"member": "n = 4 (Ga44In4N48)", "r²SCAN+rVV10": 135.5, "r²SCAN": 134.7, "PBEsol": 135.1, "LDA": 138.1}, {"member": "n = 8 (Ga40In8N48)", "r²SCAN+rVV10": 133.0, "r²SCAN": 132.2, "PBEsol": 132.7, "LDA": 135.5}, {"member": "n = 16 (Ga32In16N48)", "r²SCAN+rVV10": 128.2, "r²SCAN": 127.4, "PBEsol": 128.0, "LDA": 130.8}], "agreement": {"margin": 0.3, "all methods": {"on_each_member's_sign": {"agree": 4, "disagree": 0}, "on_each_pair's_order": {"agree": 6, "disagree": 0}}, "r²SCAN against r²SCAN+rVV10": {"on_each_member's_sign": {"agree": 4, "disagree": 0}, "on_each_pair's_order": {"agree": 6, "disagree": 0}, "mean_difference": -0.75, "mean_absolute_difference_as_percent_of_the_mean_size": 0.6, "mean_absolute_difference_in_changes_between_members_as_percent_of_their_mean_size": 1.8}, "PBEsol against r²SCAN+rVV10": {"on_each_member's_sign": {"agree": 4, "disagree": 0}, "on_each_pair's_order": {"agree": 6, "disagree": 0}, "mean_difference": -0.375, "mean_absolute_difference_as_percent_of_the_mean_size": 0.3, "mean_absolute_difference_in_changes_between_members_as_percent_of_their_mean_size": 4.0}, "LDA against r²SCAN+rVV10": {"on_each_member's_sign": {"agree": 4, "disagree": 0}, "on_each_pair's_order": {"agree": 6, "disagree": 0}, "mean_difference": 2.58, "mean_absolute_difference_as_percent_of_the_mean_size": 1.9, "mean_absolute_difference_in_changes_between_members_as_percent_of_their_mean_size": 0.9}}}]}